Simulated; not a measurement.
{"formula": "Ti6Nb2Mo", "space_group": "P-3m1", "property": "electric field gradients and quadrupole couplings", "method": {"name": "r²SCAN", "program": "dft", "known_error": "In our tests on 74 crystals, none a known magnet or with a U, 83 quadrupole couplings lay typically 10% from the measured ones, but small ones can be far off, and in four salts with nearly degenerate d orbitals Fe's Mössbauer splittings were mostly 1.6 to 3 times too large."}, "notes": ["The gradients are for atoms at rest. Vzz is the tensor's principal value of largest size. A coupling is the size of eQVzz/h, for the isotope's tabulated quadrupole moment Q (Stone, IAEA, INDC(NDS)-0833, 2021). A site's number counts its element's sites in the structure's order.", "The gradients are those of the magnetic state, whose order, uneven filling of the orbitals or slight distortion can give a site a gradient or an asymmetry that the structure's symmetry forbids. Where it makes a site's atoms differ, the largest is given. An NQR line leaves out the hyperfine field of that order, which would split it.", "The remaining notes are on the crystal's structure and ground state.", "r²SCAN can give a metal moments that are too large, or that the real one lacks, and can choose the wrong order."], "caution": "Some of these results are doubtful; see the notes after them.", "structure": {"cell": {"a": 4.547, "c": 8.622}, "sites": [["Ti", "2c", 0, 0, 0.3263], ["Ti", "2d", "1/3", "2/3", 0.0994], ["Ti", "2d", "1/3", "2/3", 0.7777], ["Nb", "2d", "1/3", "2/3", 0.4443], ["Mo", "1a", 0, 0, 0]], "relaxed_in": "r²SCAN", "starting_structure": "a calculated one from the Alexandria database"}, "values": {"sites": {"Ti1": {"Vzz_1e21_V_per_m2": -1.27, "asymmetry": 0.0, "isotope": "49Ti", "quadrupole_coupling_size_MHz": 7.57, "highest_NQR_line_MHz": 1.62}, "Ti2": {"Vzz_1e21_V_per_m2": 0.21, "asymmetry": 0.0, "isotope": "49Ti", "quadrupole_coupling_size_MHz": 1.25, "highest_NQR_line_MHz": 0.268}, "Ti3": {"Vzz_1e21_V_per_m2": -1.2, "asymmetry": 0.0, "isotope": "49Ti", "quadrupole_coupling_size_MHz": 7.16, "highest_NQR_line_MHz": 1.53}, "Nb": {"Vzz_1e21_V_per_m2": -4.18, "asymmetry": 0.0, "Vzz_axis": "along c (towards a neighbouring Ti)", "isotope": "93Nb", "quadrupole_coupling_size_MHz": 32.3, "highest_NQR_line_MHz": 5.39}, "Mo": {"Vzz_1e21_V_per_m2": -0.05, "asymmetry": 0.0, "isotope": "95Mo", "quadrupole_coupling_size_MHz": 0.027, "highest_NQR_line_MHz": 0.008}}}, "ground_state": {"method": "r²SCAN", "program": "dft", "energy_above_hull_meV_per_atom": 59, "magnetic_order": "ferromagnetic"}, "notes_on_the_results": {"notes": ["By Löwdin's projections, Nb's d orbitals hold 4.60 electrons, and dxy + dx²−y² − (dxz + dyz)/2 − dz² is +0.02, with z along the axis of Vzz. These counts move charge from anions to cations, so they compare only between sites with like neighbours, and to about 0.03 electron. A positive imbalance makes Vzz more positive, but uneven p orbitals, which aren't counted, often outweigh it.", "At Ti1, Ti2, Ti3 and Mo, a coarser mesh of k-points may change the gradient by up to a quarter, or by 0.04 × 10²¹ V/m² where it is small."]}, "run_times": {"this_property": ["r²SCAN single point with electric field gradients, 2 runs (9 atoms, spin-polarised): 41 s (1,536 k-points) and 65 s (3,087 k-points) on 16 vCPUs (AMD EPYC).", "r²SCAN single point (9 atoms, 726 k-points, spin-polarised): 23 s on 16 vCPUs (AMD EPYC).", "Together these used 34 vCPU-minutes."]}}